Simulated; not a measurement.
{"stack_from_the_bottom_up": "Ti-terminated TiN(111) | Ru(0001)", "subject": "The electrical resistance and the adhesion of a clean, sharp join of two conductors, as at the floor of a via in a chip's wiring.", "series": ["Sharp joins of Ru and TiN (what changes is their faces or their orientation, and with those the strains of the match)", "Sharp joins with Ti-terminated TiN(111) (what changes is the other conductor, and with it the match of the lattices)", "Sharp joins with Ru(0001) (what changes is the other conductor, and with it the match of the lattices)"], "method": {"structure": "Plane-wave PAW r²SCAN in our DFT code, at 0 K, with a smooth cutoff centred on 510 eV and no spin–orbit coupling. The slab has 108 atoms and 56 Å², with vacuum beyond it and a dipole correction. Its crystals share one plane lattice, at which each bulk was relaxed along the normal. Each lead's outer planes keep that bulk's spacing, and the upper ones move as one block. The rest was relaxed with 16 k-points in the plane and 0.2 eV of Gaussian smearing, with spin. The candidate forms were ranked without spin, and only the lowest few were tried with it.", "search": "The learned potentials PET-MAD-XS and PET-MAD proposed forms, in 360 relaxations and short anneals. Those varied each crystal's translation and twin, and the number of each lead's atoms at its face (by whole formula units), which come from or go to its bulk. 2 of 2 independent searches ended within 0.01 J/m² of PET-MAD's lowest. r²SCAN relaxed 4 forms, and the lowest that kept both leads' crystals whole is given. The faces, their terminations and orientation, and the repeat were chosen, and not searched. The interfaces were kept sharp, so mixing and reaction weren't tried.", "resistance": "Landauer transmission at zero bias between two semi-infinite perfect crystals, from plane-wave PAW DFT in our DFT code, in r²SCAN, PBEsol and LAK (the meta-GGA of Lebeda, Aschebrock and Kümmel), all on one structure. The junction's potential comes from a slab of 218 atoms, with about 15 Å or more of each crystal, k-points that span 38 Å or more, a Gaussian smearing of 0.1 eV and no search for lower electronic states. Each crystal's potential comes from a bulk run of its own. The plane waves fade out smoothly around 510 eV in r²SCAN, 480 eV in PBEsol and 570 eV in LAK. The conductance per area, G, is averaged over the electrons' energies at 300 K, with the atoms at rest, and is summed over 100 inequivalent k-points in r²SCAN, on a fixed mesh of 14×14. With G₁ and G₂ the perfect crystals' ballistic conductances, the specific resistance is 1/G − (1/G₁ + 1/G₂)/2, a formula that takes the arriving electrons' directions to be randomised. 1 fΩ m² is 10⁻¹⁵ Ω m².", "adhesion": "The work of adhesion parts two materials. A bare lead is left with a perfect, pure face, for which any atoms come from or go to its bulk. Each half keeps the stack's plane lattice, and was shaken and relaxed by r²SCAN, with no search for reconstructions. The energies are single points with 28 k-points and 0.15 eV of smearing, extrapolated to none, each with a search for lower electronic states, which tries other magnetic orders in r²SCAN only. PBEsol and RPBE use r²SCAN's structures, scaled evenly to their own mean volume of the two leads."}, "checks_and_errors": {"resistance": "This method missed its lab check. On sharp joins of 27 pairs of elemental metals, the main method differed from the resistances measured in cold, mostly sputtered multilayers by a factor of 1.8 on average, with 16 too high, and several off by over threefold. A magnet counted by a quarter of the sum of its two spins' resistances. Without the 4 pairs that mix most in those samples the mean factor was 1.6. Where two pairs' measurements differ by over 75%, it ordered them rightly 83% of the time. Through a layer of h-BN it was many orders of magnitude under the one measurement, whose transferred sheet may not have been in clean contact. We found no usable measurement for a conducting liner, a residue or a compound's join. As a second code, SIESTA with TBtrans repeated 88 of our smaller junctions in PBEsol, on the same structures and by the same formula. Of those, 53 had a liner or residue, and 81 were drawn at random. It gave no result on 2 more. It hadn't finished 2 more. Our DFT code's whole resistance differed from SIESTA's by a median 1.9%, and by at most 17%.", "adhesion": "Works of adhesion missed our lab check, on 12 similar pairs, nearly all with Cu. Clean cells at 0 K differed from the measurements, most of which were made hot, by 99% of their size on average (10 too high).", "our_tests_of_these_stacks": "In 12 stacks, longer leads with refined k-points moved the resistance by under 4%, but by 9% through graphene. In eight, denser k-points moved the work by under 1%. Relaxing 4 Å more of each lead moved the work by up to 3%, and the resistance by up to 4% in six joins and by 5, 9 and 21% through three crystalline films. In 12 joins drawn at random, a search of twice the effort from another seed found a form over 0.01 J/m² lower once, by 0.02 J/m². Another orientation can change both values far more. ", "limits": "A real join is often rough, mixed or contaminated. A small repeat has no widely spaced misfit dislocations, and fixes the crystals' orientation and strain."}, "layers_in_r²SCAN": {"lower TiN": {"crystal": "rock salt", "surface_cells": 7, "principal_strains_in_the_plane_percent": [1.2, 1.2], "strain_along_the_normal_percent": -0.8}, "upper Ru": {"crystal": "hcp", "surface_cells": 9, "principal_strains_in_the_plane_percent": [-1.2, -1.2], "strain_along_the_normal_percent": 0.7, "least_angle_between_its_closest_rows_of_metal_atoms_and_those_of_the_crystal_below_deg": 19}, "atoms_added_to_the_lower_and_the_upper_lead's_perfect_face": [0, 0]}, "resistance": {"by_method": {"r²SCAN": {"specific_resistance_fOhm_m2": 0.965, "conductance_per_fOhm_m2": 0.6134, "perfect_crystal's_ballistic_conductance_per_fOhm_m2": {"lower TiN": 1.33, "upper Ru": 1.72}, "percent_of_channels_reflected": {"lower TiN": 54.0, "upper Ru": 64.4}, "percent_that_must_reflect_for_want_of_a_channel_at_the_same_wavevector_of_this_cell": {"lower TiN": 0.0, "upper Ru": 23.0}, "change_in_the_resistance_on_every_other_k_point_percent": 0.1}, "PBEsol": {"specific_resistance_fOhm_m2": 0.966, "conductance_per_fOhm_m2": 0.6124, "perfect_crystal's_ballistic_conductance_per_fOhm_m2": {"lower TiN": 1.33, "upper Ru": 1.72}, "percent_of_channels_reflected": {"lower TiN": 54.1, "upper Ru": 64.3}, "percent_that_must_reflect_for_want_of_a_channel_at_the_same_wavevector_of_this_cell": {"lower TiN": 0.0, "upper Ru": 23.0}, "change_in_the_resistance_on_every_other_k_point_percent": 0.0}, "LAK": {"specific_resistance_fOhm_m2": 0.959, "conductance_per_fOhm_m2": 0.6169, "perfect_crystal's_ballistic_conductance_per_fOhm_m2": {"lower TiN": 1.34, "upper Ru": 1.74}, "percent_of_channels_reflected": {"lower TiN": 53.8, "upper Ru": 64.4}, "percent_that_must_reflect_for_want_of_a_channel_at_the_same_wavevector_of_this_cell": {"lower TiN": 1.0, "upper Ru": 23.0}, "change_in_the_resistance_on_every_other_k_point_percent": 0.4}}, "range_across_methods_as_percent_of_their_mean": 0.8, "what_it_adds_to_a_via_of_10_by_10_nm_in_r²SCAN_ohm": 9.65, "specific_resistance_if_the_join_scattered_every_electron_at_random_from_r²SCAN's_leads_fOhm_m2": 0.665}, "adhesion": {"lower TiN | upper Ru": {"work_of_adhesion_J_m2": {"r²SCAN": 5.18, "PBEsol": 5.33, "RPBE": 4.44}, "work_functions_of_the_parted_faces_in_r²SCAN_eV": {"lower half": 4.49, "upper half": 5.01}}}, "other_low_forms": [{"r²SCAN_energy_over_the_given_form_J_m2": 0.009, "r²SCAN_specific_resistance_fOhm_m2": 1.03}], "with_copper_for_comparison": {"Ti-terminated TiN(111) | Cu(111)": {"specific_resistance_fOhm_m2": {"r²SCAN": 1.45, "PBEsol": 1.51, "LAK": 1.43}, "work_of_adhesion_J_m2": {"r²SCAN": 3.71, "PBEsol": 3.91, "RPBE": 3.04}}, "Cu(111) | Ru(0001)": {"specific_resistance_fOhm_m2": {"r²SCAN": 1.05, "PBEsol": 1.06, "LAK": 1.04}, "work_of_adhesion_J_m2": {"r²SCAN": 3.33, "PBEsol": 3.56, "RPBE": 2.57}}}, "bonds_and_charges_in_r²SCAN": {"lower TiN | upper Ru": {"spacing_of_the_two_first_layers_A": 2.23, "their_ranges_of_heights_A": [0.05, 0.11], "pairs_of_the_two_materials": {"N-Ru": {"shortest_A": 3.44}, "Ti-Ru": {"shortest_A": 2.4, "within_3.48_A": {"per_nm2": 46.7, "mean_A": 2.89}}}, "atoms_at_the_interface": {"lower TiN": {"Ti": {"atoms": 7, "mean_bader_charge_e": 1.53, "mean_hirshfeld_moment_muB": 0.03}}, "upper Ru": {"Ru": {"atoms": 9, "mean_bader_charge_e": -0.46, "mean_hirshfeld_moment_muB": -0.01}}}}, "the leads' deeper relaxed planes": {"lower TiN": {"N": {"atoms": 14, "mean_bader_charge_e": -1.85, "mean_hirshfeld_moment_muB": 0.01}, "Ti": {"atoms": 14, "mean_bader_charge_e": 1.83, "mean_hirshfeld_moment_muB": 0.05}}, "upper Ru": {"Ru": {"atoms": 18, "mean_bader_charge_e": 0.01, "mean_hirshfeld_moment_muB": 0.0}}}, "net_bader_charge_e_per_nm2": {"lower TiN": 7.3, "upper Ru": -7.3}}, "notes": ["r²SCAN found moments of up to 0.9 μB in the stack and 1.0 μB in the lower half, counting the slab's far faces.", "PBEsol found moments of up to 0.7 μB in the stack and 0.7 μB in the lower half, counting the slab's far faces.", "RPBE found moments of up to 0.8 μB in the stack and 0.8 μB in the lower half, counting the slab's far faces."], "structure": {"about": "The relaxed slab. Its first 28 atoms and its next 18 are perfect crystal, which the lower and the upper lead continue.", "cell_A": [[8.0154, 0.0, 0.0], [-4.0077, 6.9415, 0.0], [0.0, 0.0, 34.0]], "atoms_A": [["N", 4.58, 3.967, 10.136], ["N", 0.0, 0.0, 10.136], ["N", -0.573, 2.975, 10.136], ["N", -1.145, 5.95, 10.136], ["N", 2.29, 1.983, 10.136], ["N", 1.718, 4.958, 10.136], ["N", 5.153, 0.992, 10.136], ["Ti", 2.863, 3.636, 8.924], ["Ti", 2.29, 6.611, 8.924], ["Ti", 5.725, 2.644, 8.924], ["Ti", -2.863, 5.619, 8.924], ["Ti", 0.573, 1.653, 8.924], ["Ti", 0.0, 4.628, 8.924], ["Ti", 3.435, 0.661, 8.924], ["N", 3.435, 5.289, 7.712], ["N", 6.87, 1.322, 7.712], ["N", -1.718, 4.297, 7.712], ["N", 1.718, 0.331, 7.712], ["N", 1.145, 3.305, 7.712], ["N", 0.573, 6.28, 7.712], ["N", 4.008, 2.314, 7.712], ["Ti", 1.718, 4.958, 6.5], ["Ti", 5.153, 0.992, 6.5], ["Ti", 4.58, 3.967, 6.5], ["Ti", 0.0, 0.0, 6.5], ["Ti", -0.573, 2.975, 6.5], ["Ti", -1.145, 5.95, 6.5], ["Ti", 2.29, 1.983, 6.5], ["Ru", 4.657, 0.378, 24.826], ["Ru", 7.329, 0.378, 24.826], ["Ru", 1.985, 0.378, 24.826], ["Ru", -0.687, 5.006, 24.826], ["Ru", 1.985, 5.006, 24.826], ["Ru", 4.657, 5.006, 24.826], ["Ru", 5.993, 2.692, 24.826], ["Ru", 0.649, 2.692, 24.826], ["Ru", 3.321, 2.692, 24.826], ["Ru", 5.993, 1.149, 26.971], ["Ru", 0.649, 1.149, 26.971], ["Ru", 3.321, 1.149, 26.971], ["Ru", 0.649, 5.777, 26.971], ["Ru", 3.321, 5.777, 26.971], ["Ru", -2.023, 5.777, 26.971], ["Ru", -0.687, 3.463, 26.971], ["Ru", 1.985, 3.463, 26.971], ["Ru", 4.657, 3.463, 26.971], ["Ti", 2.283, 6.626, 16.132], ["Ti", 5.716, 2.653, 16.166], ["Ti", -2.902, 5.614, 16.167], ["Ti", 0.544, 1.74, 16.146], ["Ti", -0.027, 4.61, 16.182], ["Ti", 3.449, 0.566, 16.153], ["Ti", 2.935, 3.644, 16.156], ["N", 6.878, 1.325, 15.003], ["N", -1.732, 4.304, 15.013], ["N", 1.701, 0.346, 15.037], ["N", 1.171, 3.331, 15.002], ["N", 0.584, 6.259, 14.982], ["N", 4.009, 2.28, 15.02], ["N", 3.415, 5.296, 14.98], ["Ti", 5.16, 0.993, 13.785], ["Ti", 4.573, 3.967, 13.777], ["Ti", 0.001, 0.002, 13.788], ["Ti", -0.572, 2.979, 13.778], ["Ti", -1.152, 5.948, 13.783], ["Ti", 2.298, 1.98, 13.796], ["Ti", 1.712, 4.955, 13.799], ["N", 5.724, 2.645, 12.559], ["N", -2.863, 5.621, 12.562], ["N", 0.573, 1.656, 12.565], ["N", -0.001, 4.628, 12.558], ["N", 3.434, 0.659, 12.564], ["N", 2.862, 3.634, 12.559], ["N", 2.29, 6.611, 12.554], ["Ti", 4.01, 2.304, 11.367], ["Ti", 3.439, 5.291, 11.367], ["Ti", 6.869, 1.329, 11.364], ["Ti", -1.721, 4.297, 11.372], ["Ti", 1.709, 0.334, 11.369], ["Ti", 1.152, 3.308, 11.366], ["Ti", 0.57, 6.279, 11.366], ["Ru", 5.956, 1.126, 18.351], ["Ru", 0.656, 1.06, 18.444], ["Ru", 3.294, 1.206, 18.458], ["Ru", 0.69, 5.799, 18.394], ["Ru", 3.319, 5.754, 18.391], ["Ru", -1.925, 5.797, 18.369], ["Ru", -0.676, 3.403, 18.354], ["Ru", 1.931, 3.462, 18.41], ["Ru", 4.647, 3.512, 18.351], ["Ru", 4.648, 0.385, 20.544], ["Ru", 7.318, 0.37, 20.543], ["Ru", 1.993, 0.369, 20.575], ["Ru", -0.68, 4.982, 20.548], ["Ru", 1.986, 4.997, 20.528], ["Ru", 4.677, 5.006, 20.549], ["Ru", 5.986, 2.693, 20.531], ["Ru", 0.64, 2.67, 20.563], ["Ru", 3.324, 2.707, 20.569], ["Ru", 5.993, 1.148, 22.672], ["Ru", 0.645, 1.14, 22.689], ["Ru", 3.325, 1.153, 22.692], ["Ru", 0.652, 5.776, 22.67], ["Ru", 3.322, 5.77, 22.67], ["Ru", -2.015, 5.768, 22.679], ["Ru", -0.69, 3.456, 22.676], ["Ru", 1.98, 3.463, 22.68], ["Ru", 4.66, 3.463, 22.678]]}, "run_times": ["r²SCAN relaxation of a bulk crystal, in our DFT code, 2 runs (2 atoms): 5 to 8 s each on 8 vCPUs (AMD EPYC).", "r²SCAN relaxation of the bulk crystals on their common plane lattice, in our DFT code (2 atoms): 18 s on 16 vCPUs (AMD EPYC).", "search for the stack's forms with the learned potentials PET-MAD-XS and PET-MAD, 2 runs (108 atoms): 433 to 457 s each on 16 vCPUs (AMD EPYC).", "r²SCAN relaxation of the stack, in our DFT code, 4 runs (108 atoms): 326 to 792 s each on 16 vCPUs (AMD EPYC, Intel Xeon, Intel Xeon 6975P-C).", "r²SCAN single point, in our DFT code, 4 runs (108 atoms): 101 to 140 s each on one H100.", "r²SCAN relaxation of the stack, in our DFT code, 2 runs (108 atoms): 50 to 53 s each on one H100.", "r²SCAN relaxation of one of the parted halves, in our DFT code, 3 runs (45 to 63 atoms): 110 to 360 s each on 16 vCPUs (AMD EPYC, Intel Xeon, Intel Xeon 6975P-C).", "r²SCAN single point, in our DFT code, 3 runs (45 to 63 atoms): 492 to 4,908 s each on 16 vCPUs (AMD EPYC, Intel Xeon 6975P-C).", "PBEsol relaxation of a bulk crystal, in our DFT code (2 atoms): 7 s on 16 vCPUs (AMD EPYC).", "PBEsol relaxation of a bulk crystal, in our DFT code (2 atoms): 10 s on 8 vCPUs (AMD EPYC).", "PBEsol single point, in our DFT code, 2 runs (45 to 63 atoms): 334 to 418 s each on 16 vCPUs (AMD EPYC, Intel Xeon).", "RPBE relaxation of a bulk crystal, in our DFT code (2 atoms): 6 s on 16 vCPUs (Intel Xeon 6975P-C).", "RPBE relaxation of a bulk crystal, in our DFT code (2 atoms): 10 s on 8 vCPUs (AMD EPYC).", "RPBE single point, in our DFT code, 2 runs (45 to 63 atoms): 525 to 567 s each on 16 vCPUs (Intel Xeon Platinum 8488C).", "PBEsol single point, in our DFT code (108 atoms): 68 s on one H100.", "RPBE single point, in our DFT code (108 atoms): 32 s on one H100.", "r²SCAN transmission in our DFT code, 2 runs (218 atoms): 111 to 120 s each on one H100.", "PBEsol transmission in our DFT code (218 atoms): 100 s on one H100.", "LAK transmission in our DFT code (218 atoms): 126 s on one H100."]}